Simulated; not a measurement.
{"formula": "Co5AlO8", "space_group": "R-3m", "property": "Bader charges", "method": {"name": "r²SCAN+U (U = 2.3 eV on Co), with Bader's analysis of the density", "program": "our DFT code", "known_error": "In our tests on over 100 crystals, our DFT code's and VASP's mean charges of an element differed by 0.01 e in the median, and by about 0.3 e at most, in perchlorates, where our DFT code's match a calculation with all the electrons."}, "notes": ["Sites are numbered by element in the order of the structure's list, and are given only where an element's atoms differ by 0.05 e or more.", "A Bader charge is not an oxidation state: in a salt it's usually smaller, and in an alloy it also counts how the atoms share the space.", "Our own script averages the atoms' charges, and gives any maximum of the density on a bond between two like atoms of a non-metal or metalloid to those atoms.", "The remaining notes are on the crystal's structure and ground state.", "In our tests on oxides, the gap in r²SCAN with a U missed measured ones by 0.5 eV on average, and was about as often too wide as too narrow.", "r²SCAN+U can choose the wrong magnetic order, or give one to a crystal that really has none."], "values": {"mean_charges_e": {"Co": 1.46, "Al": 2.58, "O": -1.23}, "charges_of_unlike_sites_e": {"Co1": 1.38, "Co2": 1.5, "O1": -1.1, "O2": -1.27}, "mean_basin_volumes_Å3": {"Co": 8.6, "Al": 3.1, "O": 10.8}}, "structure": {"cell": {"a": 5.738, "c": 13.932}, "sites": [["Co", "6c", 0, 0, 0.3763], ["Co", "9d", 0.5, 0, 0.5], ["Al", "3a", 0, 0, 0], ["O", "6c", 0, 0, 0.2363], ["O", "18h", 0.1473, 0.8527, 0.0868]], "relaxed_in": "r²SCAN+U (U = 2.3 eV on Co)", "starting_structure": "a guess, made by putting other elements into another crystal's structure, and relaxing or resizing it with learned potentials"}, "ground_state": {"method": "r²SCAN+U", "program": "our DFT code", "energy_above_hull_meV_per_atom": 0, "magnetic_order": "antiferromagnetic"}, "run_times": {"this_property": ["Our DFT code, r²SCAN+U single point with Bader charges (28 atoms, 200 k-points, spin-polarised): 47 s on 16 vCPUs (AMD EPYC)."]}}